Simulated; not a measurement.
{"formula": "Pb3SBr4", "space_group": "P2_1/m", "property": "electric field gradients and quadrupole couplings", "method": {"name": "r²SCAN+rVV10", "program": "dft", "known_error": "In our tests on 74 crystals, 83 quadrupole couplings of various elements lay typically 10% from the measured ones, and within 25% four times in five, though small ones can be far off."}, "notes": ["The gradients are for atoms at rest. Vzz is the tensor's principal value of largest size. A coupling is the size of eQVzz/h, for the isotope's tabulated quadrupole moment Q (Stone, IAEA, INDC(NDS)-0833, 2021). A site's number counts its element's sites in the structure's order.", "Spin–orbit coupling is left out, which can move the gradients at and beside Pb. In our tests it moved some heavy elements' by next to nothing, and Bi's in Bi₂Se₃ by over half.", "We haven't compared a gradient at Pb1, Pb2 and Pb3 with measurement, so the known error doesn't cover it.", "The remaining notes are on the crystal's structure and ground state.", "Without spin–orbit coupling, the gap in r²SCAN+rVV10 of a halide of Tl or Pb is typically about 10% too narrow.", "With spin–orbit coupling a gap in r²SCAN+rVV10 is usually too narrow, so it needn't be nearer the real one than the gap without."], "caution": "Some of these results are doubtful; see the notes after them.", "values": {"sites": {"Pb1": {"Vzz_1e21_V_per_m2": -21.3, "asymmetry": 0.87}, "Pb2": {"Vzz_1e21_V_per_m2": 4.53, "asymmetry": 0.47}, "Pb3": {"Vzz_1e21_V_per_m2": -34.9, "asymmetry": 0.11}, "S": {"Vzz_1e21_V_per_m2": 2.74, "asymmetry": 0.46, "isotope": "33S", "quadrupole_coupling_size_MHz": 4.6, "highest_NQR_line_MHz": 2.38}, "Br1": {"Vzz_1e21_V_per_m2": -9.04, "asymmetry": 0.21, "Vzz_axis": "at 88° to its shortest bond (to Pb)", "isotope": "79Br", "quadrupole_coupling_size_MHz": 67.5, "highest_NQR_line_MHz": 34.0}, "Br2": {"Vzz_1e21_V_per_m2": -19.4, "asymmetry": 0.21, "Vzz_axis": "at 89° to its shortest bond (to Pb)", "isotope": "79Br", "quadrupole_coupling_size_MHz": 145, "highest_NQR_line_MHz": 73.1}, "Br3": {"Vzz_1e21_V_per_m2": -3.07, "asymmetry": 0.98, "isotope": "79Br", "quadrupole_coupling_size_MHz": 22.9, "highest_NQR_line_MHz": 13.1}, "Br4": {"Vzz_1e21_V_per_m2": -2.03, "asymmetry": 0.45, "Vzz_axis": "along a", "isotope": "79Br", "quadrupole_coupling_size_MHz": 15.2, "highest_NQR_line_MHz": 7.84}}}, "structure": {"cell": {"a": 8.154, "b": 4.365, "c": 14.245, "beta": 101.41}, "sites": [["Pb", "2e", 0.2028, 0.25, 0.0793], ["Pb", "2e", 0.7508, 0.25, 0.5508], ["Pb", "2e", 0.7849, 0.25, 0.2198], ["S", "2e", 0.8582, 0.25, 0.0444], ["Br", "2e", 0.1583, 0.25, 0.5808], ["Br", "2e", 0.4509, 0.25, 0.8556], ["Br", "2e", 0.4524, 0.25, 0.3785], ["Br", "2e", 0.9153, 0.25, 0.7662]], "relaxed_in": "r²SCAN+rVV10", "starting_structure": "a guess, made by putting other elements into another crystal's structure, and relaxing or resizing it with learned potentials"}, "ground_state": {"method": "r²SCAN+rVV10", "program": "dft", "energy_above_hull_meV_per_atom": 0, "magnetic_order": "none"}, "notes_on_the_results": {"notes": ["By Löwdin's projections, Br1's p orbital along the axis of Vzz holds 1.87 electrons, and the two across it 1.78 each on average; Br2's p orbital along the axis of Vzz holds 1.94 electrons, and the two across it 1.73 each on average; Br3's p orbital along the axis of Vzz holds 1.82 electrons, and the two across it 1.78 each on average. These counts move charge from anions to cations, so they compare only between sites with like neighbours, and to about 0.03 electron. In our tests such counts followed large changes of a gradient, but not always those of about 10%.", "Where the asymmetry is near 1, Vzz's sign and axis say little."]}, "run_times": {"this_property": ["r²SCAN+rVV10 single point with electric field gradients (16 atoms, 84 k-points): 16 s on 16 vCPUs (Intel Xeon).", "r²SCAN+rVV10 single point (16 atoms, 84 k-points): 25 s on 16 vCPUs (Intel Xeon).", "Together these used 11 vCPU-minutes."]}}